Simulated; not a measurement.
{"formula": "Cs2CdSnSe4", "space_group": "I-42m", "property": "Bader charges", "method": {"name": "r²SCAN+rVV10, with Bader's analysis of the density", "program": "our DFT code", "known_error": "In our tests on over 100 crystals, our DFT code's and VASP's mean charges of an element differed by 0.01 e in the median, and by about 0.3 e at most, in perchlorates, where our DFT code's match a calculation with all the electrons."}, "notes": ["A Bader charge is not an oxidation state: in a salt it's usually smaller, and in an alloy it also counts how the atoms share the space.", "Our own script averages the atoms' charges, and gives any maximum of the density on a bond between two like atoms of a non-metal or metalloid to those atoms.", "The values leave out spin–orbit coupling.", "The remaining notes are on the crystal's structure and ground state.", "The gap in r²SCAN+rVV10 is typically 20 to 30% too narrow, by our tests.", "With spin–orbit coupling a gap in r²SCAN+rVV10 is usually too narrow, so it needn't be nearer the real one than the gap without."], "structure": {"cell": {"a": 8.569, "c": 7.143}, "sites": [["Cs", "4c", 0, 0.5, 0], ["Cd", "2a", 0, 0, 0], ["Sn", "2b", 0, 0, 0.5], ["Se", "8i", 0.1596, 0.1596, 0.2657]], "relaxed_in": "r²SCAN+rVV10", "starting_structure": "a calculated one, made by putting other elements into a structure from the Materials Project or the Crystallography Open Database and relaxing it with the learned potential PET-OMat"}, "values": {"mean_charges_e": {"Cs": 0.78, "Cd": 0.79, "Sn": 1.27, "Se": -0.9}, "mean_basin_volumes_Å3": {"Cs": 33.9, "Cd": 22.4, "Sn": 21.2, "Se": 37.7}}, "ground_state": {"method": "r²SCAN+rVV10", "program": "our DFT code", "energy_above_hull_meV_per_atom": 0, "magnetic_order": "none"}, "run_times": {"this_property": ["Our DFT code, r²SCAN+rVV10 single point with Bader charges (8 atoms, 144 k-points): 35 s on 4 vCPUs (Intel Xeon)."]}}